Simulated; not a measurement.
{"title": "Dissociative adsorption, on bare Cu₂O(111): HfCl₄ dissociates at its bond to Cl", "sort": "dissociative adsorption", "process": "Steps of this sort occur in chemical vapour and atomic layer deposition. These molecules and this surface are one of many combinations that were calculated for comparison, and need not be a working process.", "equation": "HfCl₄ → HfCl₃* + Cl*", "notation": "A star marks what is bound to the surface.", "surface": "bare Cu₂O(111)", "molecules": ["HfCl₄, hafnium tetrachloride"], "series": [{"series": "on several surfaces: HfCl₄ dissociates at its bond to Cl", "what_changes": "the surface", "here": "bare Cu₂O(111)"}, {"series": "on bare Cu₂O(111): MCl₄ dissociates at its bond to Cl", "what_changes": "the central atom M", "here": "Hf"}, {"series": "on bare Cu₂O(111): HfL₄ dissociates at its bond to L", "what_changes": "the ligand L", "here": "Cl"}], "method": {"slab": "The slab was cut from the bulk crystal, with 4 trilayers, of which the lowest 2 are held. Its back is bare and relaxed. The cell has r²SCAN+rVV10's own lattice constants. This is the stoichiometric face, whose singly bonded Cu have sunk sideways, 1.6 Å from their sites, and move easily. A face without them may be more stable, and wasn't tried. For this record DFT relaxed all but the 48 held atoms of the slab's 96 (Cu₆₄O₃₂), in a periodic cell of 11.96 by 11.96 Å at 120° (1.24 nm²) that is 25 Å high.", "dft": "Plane-wave PAW DFT in our DFT code, with a cutoff of 540 eV (around which the plane waves fade out), the Γ point alone, Gaussian smearing of 0.01 eV and a dipole correction. Each gas is one molecule in a box, at the same cutoff. Structures were converged on r²SCAN+rVV10's own forces, to 0.03 eV/Å unless a doubt says otherwise, by our optimiser, in which a learned potential only chooses the next point. Each energy is then a single point with a search for lower electronic states, magnetic ones included. The values in HSE06-D3(BJ), rev-vdW-DF2 and RPBE are such single points on r²SCAN+rVV10's structures, and not those methods' own minima or saddles. RPBE has no dispersion term, so can put a state that dispersion binds, as it does a large adsorbed molecule, far too high.", "search": "Paths were searched with the potential PET-MAD (PET-MAD-S 1.6, learned from r²SCAN without spin), with D3(BJ) added. From 16 choices of reacting atoms it relaxed 224 poses with the bonds half made, tried to climb from 32 of them to saddles, and drove the bonds from 20 other starts, and found 20 paths, repeats included. The choices were of these sorts: with the molecule's Hf brought to an O atom bonded to three Cu, and its Cl to a Cu atom bonded to three Cu and one O; with the molecule's Hf brought to an O atom bonded to four Cu, and its Cl to a Cu atom bonded to three Cu and one O. A second learned potential made 151 further searches for saddles and relaxed 200 poses of the adsorbed gas. 4 of the lowest paths were then tried in DFT. The record gives one that runs downhill from the gas if there is one, and otherwise the lowest, preferring those without side reactions. Each saddle has a negative curvature in DFT, and was followed down on both sides. A lower path, or another reaction altogether, may exist. Any barrier between the gas and the path's start wasn't searched for in DFT.", "zero_point_terms": "They are harmonic, from the vibrations of 13 atoms at and around the reacting bonds, with all the others held. Each is for r²SCAN+rVV10's own states, and needn't suit a method whose value is between others.", "warnings": "The optimiser's points go through the program's interface for dynamics, which can warn of a trajectory's energy whenever the search jumps to an unrelated structure. A real change of electronic state at a given structure shows against its single point, and is then listed as a doubt."}, "known_errors": ["This sort of step missed our check against measurements. Against 2 measured activation energies of water's and methanol's sticking on Si(001), with zero-point terms added, r²SCAN+rVV10 was off by 0.45 eV on average (123% of their mean size), and too low in each. On the same structures the error was 0.27 eV (74%) in HSE06-D3(BJ), 0.33 eV (92%) in rev-vdW-DF2, 0.15 eV (40%) in RPBE. An apparent activation energy of sticking is only a rough measure of the saddle's energy from the gas. No precursor was checked.", "In 97 random steps of this kind, searched with one potential, a second search with twice the tries found a path more than 0.1 eV lower, or one with no barrier, in 16, where barriers averaged 0.9 eV. Three slower ones hadn't ended, and neither search can find a mechanism that wasn't among its routes.", "On our structures, mostly of non-metals, VASP's single points repeated 133 of r²SCAN+rVV10's barriers to 0.008 eV on average (1% of their mean size), and 159 reaction energies to 0.012 eV (1%). A finer k-mesh moved such values by under 0.01 eV on average (under 1%), and by 0.17 eV at most.", "Energies are electronic ones, extrapolated to no smearing, with no zero-point, thermal or entropy terms and no spin–orbit coupling. They hold for this slab and coverage, and the slab's size wasn't varied for this case."], "reacting_bonds": {"site_and_mechanism": "with the molecule's Hf brought to an O atom bonded to four Cu, and its Cl to a Cu atom bonded to three Cu and one O", "bonds_to_form": ["Hf97–O76", "Cl98–Cu77"], "bonds_to_break": ["Hf97–Cl98"]}, "outcome": "One saddle was found on the path.", "values": [{"quantity": "barrier", "definition": "The energy of the saddle less that of the path's start.", "eV": {"r²SCAN+rVV10": 0.3, "HSE06-D3(BJ)": 0.46, "rev-vdW-DF2": 0.19, "RPBE": -0.1}, "agreement": "The slab's 3 methods with dispersion span 0.27 eV, or 90% of r²SCAN+rVV10's value. RPBE, without dispersion, has the opposite sign to r²SCAN+rVV10.", "zero_point_term_to_add_eV": {"r²SCAN+rVV10": -0.01}}, {"quantity": "saddle's energy from the gas", "definition": "The energy of the saddle less that of the reactants apart. It's negative where the saddle lies below the gas's level.", "eV": {"r²SCAN+rVV10": -3.03, "HSE06-D3(BJ)": -3.37, "rev-vdW-DF2": -2.52, "RPBE": -0.99}, "agreement": "The slab's 3 methods with dispersion agree on the sign, and span 0.85 eV, or 28% of r²SCAN+rVV10's value. RPBE, without dispersion, has the same sign as r²SCAN+rVV10.", "zero_point_term_to_add_eV": {"r²SCAN+rVV10": -0.02}}, {"quantity": "reverse barrier", "definition": "The energy of the saddle less that of the path's end.", "eV": {"r²SCAN+rVV10": 0.28, "HSE06-D3(BJ)": -0.07, "rev-vdW-DF2": 0.21, "RPBE": 0.29}, "agreement": "The slab's 3 methods with dispersion disagree on the sign, and span 0.35 eV, or 125% of r²SCAN+rVV10's value.", "zero_point_term_to_add_eV": {"r²SCAN+rVV10": 0.0}}, {"quantity": "largest rise", "definition": "Each method's own largest rise from one state to a later one, between the reactants and the products, among the states that it calculated. In r²SCAN+rVV10 it's from the path's start to the saddle.", "eV": {"r²SCAN+rVV10": 0.3, "HSE06-D3(BJ)": 0.54, "rev-vdW-DF2": 0.19, "RPBE": 0.0}, "agreement": "The slab's 3 methods with dispersion span 0.35 eV, or 117% of r²SCAN+rVV10's value.", "zero_point_term_to_add_eV": {"r²SCAN+rVV10": -0.01}}, {"quantity": "adsorption energy", "definition": "The energy of the path's start less that of the reactants apart. It's negative where the gas binds. The value includes a change of the surface's own, in which Cu57–Cu78, Cu77–Cu81, Cu77–Cu89, Cu78–Cu85 and Cu80–Cu92 parted. Only places near the reacting sites were searched.", "eV": {"r²SCAN+rVV10": -3.33, "HSE06-D3(BJ)": -3.83, "rev-vdW-DF2": -2.7, "RPBE": -0.89}, "agreement": "The slab's 3 methods with dispersion agree on the sign, and span 1.13 eV, or 34% of r²SCAN+rVV10's value. RPBE, without dispersion, has the same sign as r²SCAN+rVV10.", "zero_point_term_to_add_eV": {"r²SCAN+rVV10": 0.0}}, {"quantity": "reaction energy", "definition": "The energy of the path's end less that of the reactants apart. It's negative where the step releases energy. The product is the minimum in which this path ends, and may not be the lowest.", "eV": {"r²SCAN+rVV10": -3.31, "HSE06-D3(BJ)": -3.3, "rev-vdW-DF2": -2.73, "RPBE": -1.28}, "agreement": "The slab's 3 methods with dispersion agree on the sign, and span 0.58 eV, or 18% of r²SCAN+rVV10's value. RPBE, without dispersion, has the same sign as r²SCAN+rVV10.", "zero_point_term_to_add_eV": {"r²SCAN+rVV10": -0.01}}], "rate_constants": {"about": "log₁₀ of rates in s⁻¹ over one saddle at one site, by harmonic transition-state theory. Each takes its method's energies, and r²SCAN+rVV10's quantum vibrations of the atoms that the zero-point terms cover, with those under 50 cm⁻¹ raised to that. The spread is that of the methods with dispersion. It isn't the whole error, since tunnelling, other paths, anharmonic motion and the other atoms' entropy are left out. None is given where a barrier is too low for the theory, or from a molecule that the method binds by under 3kT. They haven't been checked against measurements, and aren't rates of growth or etching.", "tables": [{"of": "From the path's start over the saddle. The molecule can desorb instead, so this doesn't rank gases by how readily they react.", "rates": [{"celsius": 100, "log10_per_second": {"r²SCAN+rVV10": 9.4, "HSE06-D3(BJ)": 7.2, "rev-vdW-DF2": 11.0, "RPBE": null}, "spread_in_decades": 3.8}, {"celsius": 200, "log10_per_second": {"r²SCAN+rVV10": 10.3, "HSE06-D3(BJ)": 8.5, "rev-vdW-DF2": 11.5, "RPBE": null}, "spread_in_decades": 3.0}, {"celsius": 300, "log10_per_second": {"r²SCAN+rVV10": 10.8, "HSE06-D3(BJ)": 9.4, "rev-vdW-DF2": 11.8, "RPBE": null}, "spread_in_decades": 2.4}, {"celsius": 400, "log10_per_second": {"r²SCAN+rVV10": 11.2, "HSE06-D3(BJ)": 10.0, "rev-vdW-DF2": 12.1, "RPBE": null}, "spread_in_decades": 2.1}]}, {"of": "Backwards from the path's end over the saddle.", "rates": [{"celsius": 100, "log10_per_second": {"r²SCAN+rVV10": 8.3, "HSE06-D3(BJ)": null, "rev-vdW-DF2": 9.1, "RPBE": 8.1}}, {"celsius": 200, "log10_per_second": {"r²SCAN+rVV10": 9.1, "HSE06-D3(BJ)": null, "rev-vdW-DF2": 9.7, "RPBE": 8.9}}, {"celsius": 300, "log10_per_second": {"r²SCAN+rVV10": 9.6, "HSE06-D3(BJ)": null, "rev-vdW-DF2": 10.1, "RPBE": 9.4}}, {"celsius": 400, "log10_per_second": {"r²SCAN+rVV10": 9.9, "HSE06-D3(BJ)": null, "rev-vdW-DF2": 10.4, "RPBE": 9.8}}]}]}, "notes": ["The search met a form of the surface 0.11 eV below the one that it began from, and energies count from the lower. A state that doesn't share that form may be too high by about as much.", "A separate search over sites and conformers found no product of this equation alone that lies more than 0.05 eV below this path's."], "states": {"about": "All of these are r²SCAN+rVV10's, unless a key names another method. An atom's number is its place in the cell, and a bonded neighbour is any atom within about 1.3 times the sum of the covalent radii, which at a saddle can be a mere contact. Energies count from the surface before the step, with any arriving gas far away. An imaginary wavenumber is from DFT's curvature along a direction that the optimiser's model gave, so its size is a lower limit. A slab's gap and edges are those of the whole thin slab at its k-points, surface states and underside included, so they aren't the material's own. Where a molecule has no bound empty level, its LUMO is a state of its box. The dipole is the whole cell's, and is positive where its positive end is on top.", "in_order": [{"state": "the surface before the step", "is": "a minimum", "bonded_neighbours_Å": {"O76": "Cu84 1.85, Cu86 1.85, Cu92 1.85, Cu56 1.86", "Cu77": "O69 1.90, Cu89 2.41, Cu81 2.43, Cu58 2.48, Cu86 2.53"}, "bader_charges_e": {"O76": -1.14, "Cu77": 0.33}, "gap_eV": {"r²SCAN+rVV10": 0.86, "HSE06-D3(BJ)": 2.02}, "band_edges_from_the_vacuum_eV": {"r²SCAN+rVV10": {"highest_filled": -5.04, "lowest_empty": -4.18}, "HSE06-D3(BJ)": {"highest_filled": -5.63, "lowest_empty": -3.61}}, "dipole_e_Å": 0.13}, {"state": "the arriving gas", "is": "a molecule of HfCl₄", "lengths_Å": {"Hf97–Cl98": 2.3}, "bonded_neighbours_Å": {"Hf97": "Cl99 2.30, Cl98 2.30, Cl100 2.30, Cl101 2.30", "Cl98": "Hf97 2.30"}, "bader_charges_e": {"Hf97": 2.39, "Cl98": -0.6}, "homo_lumo_gap_eV": {"r²SCAN+rVV10": 5.88, "HSE06-D3(BJ)": 6.82}}, {"state": "the path's start", "is": "a minimum", "energy_eV": -3.33, "lengths_Å": {"Hf97–O76": 2.16, "Cl98–Cu77": 2.17, "Hf97–Cl98": 2.68}, "bonded_neighbours_Å": {"O76": "Cu56 1.95, Cu86 1.96, Cu84 1.96, Cu92 2.03, Hf97 2.16", "Cu77": "O69 1.87, Cl98 2.17, Cu84 2.57, Cu86 2.58", "Hf97": "O95 2.01, O76 2.16, Cl100 2.34, Cl99 2.55, Cl101 2.56, Cl98 2.68", "Cl98": "Cu77 2.17, Hf97 2.68"}, "bader_charges_e": {"O76": -1.23, "Cu77": 0.59, "Hf97": 2.52, "Cl98": -0.61, "sum over the atoms from the gas": 0.11}, "gap_eV": {"r²SCAN+rVV10": 0.82, "HSE06-D3(BJ)": 1.96}, "dipole_e_Å": -0.34, "other_bonds_since_the_reactants": "Cu59–Cu92, Cu63–Cu92, Cu77–Cu84, Cu78–Cu86, Cu78–Cl99, Cu80–Cl101, Cu83–Cu92 and O95–Hf97 formed, and Cu57–Cu78, Cu77–Cu81, Cu77–Cu89, Cu78–Cu85 and Cu80–Cu92 parted"}, {"state": "the saddle", "is": "a saddle", "energy_eV": -3.03, "lengths_Å": {"Hf97–O76": 2.02, "Cl98–Cu77": 2.11, "Hf97–Cl98": 3.41}, "angles_deg": {"Cl98–Hf97–O76": 62, "Hf97–Cl98–Cu77": 111}, "imaginary_wavenumber_per_cm": 54, "bonded_neighbours_Å": {"O76": "Cu86 1.91, Cu84 1.93, Cu92 1.93, Hf97 2.02", "Cu77": "O69 1.86, Cl98 2.11, Cu84 2.60, Cu86 2.61", "Hf97": "O95 1.95, O76 2.02, Cl100 2.34, Cl99 2.54, Cl101 2.56, Cu92 2.91", "Cl98": "Cu77 2.11"}, "bader_charges_e": {"O76": -1.23, "Cu77": 0.56, "Hf97": 2.53, "Cl98": -0.6, "sum over the atoms from the gas": 0.1}, "gap_eV": {"r²SCAN+rVV10": 0.66, "HSE06-D3(BJ)": 1.64}, "dipole_e_Å": -0.46, "other_bonds_since_the_reactants": "Cu59–Cu92, Cu77–Cu84, Cu78–Cl99, Cu80–Cl101, Cu92–Hf97 and O95–Hf97 formed, and Cu56–O76, Cu57–Cu78, Cu77–Cu81, Cu77–Cu89, Cu78–Cu85 and Cu92–O95 parted"}, {"state": "the path's end", "is": "a minimum", "energy_eV": -3.31, "lengths_Å": {"Hf97–O76": 1.92, "Cl98–Cu77": 2.07, "Hf97–Cl98": 4.7}, "bonded_neighbours_Å": {"O76": "Hf97 1.92, Cu84 1.93, Cu86 1.97, Cu92 2.13", "Cu77": "O69 1.85, Cl98 2.07, Cu84 2.68, Cu86 2.69", "Hf97": "O76 1.92, O95 1.99, Cl100 2.35, Cl99 2.52, Cl101 2.59", "Cl98": "Cu77 2.07"}, "bader_charges_e": {"O76": -1.19, "Cu77": 0.53, "Hf97": 2.51, "Cl98": -0.57, "sum over the atoms from the gas": 0.09}, "gap_eV": {"r²SCAN+rVV10": 0.36, "HSE06-D3(BJ)": 1.05}, "dipole_e_Å": -0.51, "other_bonds_since_the_reactants": "Cu56–Cu86, Cu59–Cu92, Cu77–Cu84, Cu78–Cl99, Cu80–Cl101 and O95–Hf97 formed, and Cu56–O76, Cu77–Cu81, Cu77–Cu89, Cu80–Cu84 and Cu92–O95 parted"}]}, "structures": {"about": "Positions in Å of the reacting groups and the atoms that hold them, with the vacuum along +z. The slab is periodic in its plane, so two bonded atoms may be printed a cell apart. The minima and saddles are r²SCAN+rVV10's.", "the path's start": "Cu56 5.81 7.29 11.72; O69 5.76 10.66 12.39; O76 5.79 7.09 13.65; Cu77 5.78 10.00 14.14; Cu78 8.72 5.65 13.81; Cu80 2.87 5.67 13.79; Cu84 4.11 8.11 13.59; Cu86 7.46 8.11 13.61; Cu92 5.68 5.15 13.04; O95 5.76 4.39 14.98; Hf97 5.80 6.28 15.66; Cl98 5.79 8.94 16.03; Cl99 8.32 6.03 15.88; Cl100 5.78 6.13 18.00; Cl101 3.26 6.06 15.86", "the saddle": "Cu56 5.80 7.67 11.71; O69 5.77 10.79 12.31; O76 5.88 7.04 14.15; Cu77 5.83 10.25 14.09; Cu78 8.73 5.62 13.91; Cu80 2.99 5.69 13.86; Cu84 4.35 8.14 13.74; Cu86 7.36 8.18 13.73; Cu92 5.60 5.48 13.04; O95 5.79 4.19 15.18; Hf97 5.87 6.01 15.89; Cl98 5.85 9.42 16.03; Cl99 8.41 5.94 16.00; Cl100 5.83 6.22 18.22; Cl101 3.31 6.04 15.96", "the path's end": "Cu56 5.67 7.65 11.72; O69 5.76 10.75 12.00; O76 6.13 7.02 14.85; Cu77 5.73 10.45 13.82; Cu78 8.98 5.12 13.96; Cu80 3.13 5.48 13.93; Cu84 4.67 7.99 14.03; Cu86 7.15 8.16 13.62; Cu92 5.70 5.77 13.18; O95 5.93 4.07 14.51; Hf97 6.12 5.44 15.94; Cl98 5.54 10.11 15.86; Cl99 8.61 5.13 16.08; Cl100 6.02 5.47 18.29; Cl101 3.53 5.40 16.03"}, "run_times": ["search for the step's paths with the learned potential PET-MAD and D3(BJ) (101 atoms): 2,490 s on 16 vCPUs (AMD EPYC).", "first guesses at the step's saddles with the learned potential PET-MAD and D3(BJ) (101 atoms): 374 s on 16 vCPUs (AMD EPYC).", "searches for saddles and their ends with a learned potential, and not DFT, 3 runs (101 atoms): 17 to 94 s each on one shared H100.", "turning groups about their bonds, with no energies: 2 s on 4 vCPUs (AMD EPYC).", "relaxations with a learned potential, and not DFT, 2 runs (101 atoms): 38 to 43 s each on one shared H100.", "checks of the proposed structures with the learned potential PET-MAD and D3(BJ) (101 atoms): 429 s on 8 vCPUs (AMD EPYC).", "r²SCAN+rVV10 relaxation in our DFT code, with the learned potential PET-MAD choosing the steps, 9 runs (96 to 101 atoms): 44 to 192 s each on 16 vCPUs (AMD EPYC, Intel Xeon).", "r²SCAN+rVV10 single point in our DFT code, with a search for lower electronic states, 12 runs (96 to 101 atoms): 111 to 290 s each on 16 vCPUs (AMD EPYC).", "r²SCAN+rVV10 relaxation of a molecule in our DFT code, with the learned potential PET-MAD choosing the steps (5 atoms): 17 s on 8 vCPUs (AMD EPYC).", "r²SCAN+rVV10 single point of a molecule in our DFT code, with a search for lower electronic states (5 atoms): 31 s on 8 vCPUs (AMD EPYC).", "r²SCAN+rVV10 search for saddles and their ends in our DFT code, with the learned potential PET-MAD choosing the steps (101 atoms): 996 s on 16 vCPUs (AMD EPYC).", "search for the lowest product with the learned potential PET-MAD and D3(BJ) (101 atoms): 524 s on 16 vCPUs (AMD EPYC).", "rev-vdW-DF2 single point of a molecule in our DFT code, with a search for lower electronic states (5 atoms): 22 s on 8 vCPUs (AMD EPYC).", "RPBE single point of a molecule in our DFT code, with a search for lower electronic states (5 atoms): 8 s on 8 vCPUs (AMD EPYC).", "HSE06-D3(BJ) single point of a molecule in our DFT code, with a search for lower electronic states (5 atoms): 24 s on 8 vCPUs (AMD EPYC).", "rev-vdW-DF2 single point in our DFT code, with a search for lower electronic states (96 atoms): 67 s on 16 vCPUs (AMD EPYC).", "RPBE single point in our DFT code, with a search for lower electronic states (96 atoms): 64 s on 16 vCPUs (Intel Xeon).", "HSE06-D3(BJ) single point in our DFT code, with a search for lower electronic states (96 atoms): 21 s on one H200.", "rev-vdW-DF2 single points on 3 structures in our DFT code, with a search for lower electronic states (101 atoms): 224 s on 16 vCPUs (AMD EPYC).", "RPBE single points on 3 structures in our DFT code, with a search for lower electronic states (101 atoms): 174 s on 16 vCPUs (AMD EPYC).", "HSE06-D3(BJ) single points on 3 structures in our DFT code, with a search for lower electronic states (101 atoms): 69 s on one H200.", "r²SCAN+rVV10 force constants by finite differences in our DFT code, 4 runs (96 to 101 atoms): 532 to 1,026 s each on 16 vCPUs (AMD EPYC).", "r²SCAN+rVV10 force constants by finite differences in our DFT code (5 atoms): 82 s on 8 vCPUs (AMD EPYC)."]}